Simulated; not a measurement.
{"material": "amorphous Ge₆Se₉₄", "family": "selector and phase-change alloys", "design": {"base": "Se", "second": "Ge", "second_percent": 6, "third": null, "third_percent": 0, "fourth": null, "fourth_percent": 0}, "nominal_atomic_percent": {"Ge": 6.0, "Se": 94.0}, "method": "One cell of this glass, which learned potentials quenched from the melt and DFT then relaxed. One cell's values scatter about the glass's. The melts were cooled under a load, which was chosen to bring six trial glasses near their measured densities. So fast a quench leaves more disorder than a real glass has, and the composition may really crystallise or unmix. VASP then calculated the cells in r²SCAN+rVV10 at one k-point, without spin. A learned potential proposes how the ions follow a strain or a field, and directions in which it slides are pinned. That can leave one cell's modulus a fifth too high. The moduli are Voigt's averages, an upper bound. Neighbours are counted within 0.4 Å of the sum of their covalent radii but not across four-membered rings, and their means are over the atoms. The mean bond length averages each kind of bond's median. The formation energy is from the elements' crystals and molecules, with no correction. The electrons' responses are plain r²SCAN's. The spectrum is of independent electrons on a finer mesh, with the empty bands raised by HSE06's shift. Tauc's line is fitted where α is 100,000 to 400,000 per cm. The index is at 1550 nm, from that spectrum alone. The index leaves out the defects' absorption, below the Tauc gap or under 0.25 eV in r²SCAN. A nearly gapless cell's index can be a fifth from the others'.", "check_against_measurements": {"summary": "Against measurements on chalcogenide films and glasses, this method's mean error, and its root-mean-square error in a change, were: density 3% low and 4% (32 cases, and 1 with no value); Young's modulus 14% low and 20% (32 cases); index 7% high and 11% (18 cases); dielectric constant κ 4% high and 24% (8 cases, and 2 with no value); Tauc gap 22% low and 29% (27 cases). Over amorphous materials of all sorts, they were 1% high and 2% for 50 bond lengths, and 1% high and 13% for 53 coordination numbers. Between like materials the Tauc gap did no better than predicting no change. There were too few cases to judge dielectric constant κ. No formation energy or thermal conductivity was compared.", "properties": {"density": {"bar": "met", "least_change_taken_as_resolved": "10%"}, "Young's modulus": {"bar": "missed, with an error in a change of 20%, against a bar of 13% and 44% for predicting no change", "least_change_taken_as_resolved": "22%"}, "refractive index": {"bar": "missed, with an error in a change of 11%, against a bar of 3.5% and 22% for predicting no change", "least_change_taken_as_resolved": "13%"}, "mean bond length": {"bar": "missed, with an error in a change of 2.7% among films, against a bar of 2% and 22% for predicting no change", "least_change_taken_as_resolved": "4%"}, "mean coordination number": {"bar": "missed, with an error in a change of 13% (15% among films), against a bar of 10% and 69% for predicting no change", "least_change_taken_as_resolved": "17%"}}, "failed": {"Tauc gap, between like materials": "an error in a change of 29%, against a bar of 9% and 24% for predicting no change"}}, "atoms_in_the_cell": {"Ge": 6, "Se": 94}, "density_g_per_cm3": 4.22, "youngs_modulus_gpa": 12.568, "mean_coordination": 2.14, "mean_bond_length_angstrom": 2.368, "formation_energy_ev_per_atom": 0.051, "refractive_index": 2.658, "tauc_gap_ev": 1.531, "bulk_modulus_gpa": 9.75, "shear_modulus_gpa": 4.889, "hse06_gap_between_levels_at_gamma_ev": 0.262, "failures": ["It gave no response to a field. Its gap in r²SCAN is under 0.25 eV, which is too narrow for a finite field."], "structure_from_the_learned_potential": {"cubic_cell_side_angstrom": 14.544, "positions_angstrom": {"Ge": [[7.512, 1.403, 8.825], [6.319, 11.974, 4.833], [2.06, 13.922, 5.904], [4.629, 1.601, 10.899], [8.992, 3.153, 5.897], [3.683, 7.907, 13.711]], "Se": [[13.161, 9.285, 11.65], [8.115, 10.236, 13.356], [6.343, 4.967, 4.494], [1.361, 7.443, 1.814], [10.907, 4.836, 2.085], [9.474, 2.0, 3.841], [12.552, 5.253, 12.718], [10.989, 3.28, 7.225], [13.933, 3.842, 11.52], [2.1, 6.167, 13.324], [0.453, 11.612, 7.848], [9.815, 11.5, 6.243], [7.001, 13.749, 3.375], [3.492, 8.954, 11.562], [8.038, 10.322, 5.227], [6.376, 10.401, 0.318], [10.557, 4.074, 13.08], [12.339, 13.228, 9.058], [12.485, 14.246, 4.653], [3.412, 12.436, 7.287], [9.621, 9.387, 2.286], [8.863, 13.905, 0.542], [0.849, 2.544, 4.115], [2.439, 5.944, 3.299], [10.983, 10.09, 11.406], [13.145, 3.062, 3.797], [7.114, 10.022, 11.124], [9.73, 5.208, 9.986], [7.607, 3.083, 10.522], [3.796, 2.051, 7.195], [4.967, 10.785, 11.375], [4.865, 9.27, 7.565], [6.428, 6.638, 9.408], [3.613, 5.169, 11.815], [4.735, 10.721, 3.527], [0.741, 9.587, 6.591], [0.754, 2.774, 13.192], [7.725, 4.266, 1.179], [11.951, 5.126, 6.121], [2.816, 9.118, 1.055], [5.832, 12.673, 14.461], [11.568, 6.574, 9.467], [3.576, 13.519, 2.895], [1.562, 10.848, 9.832], [12.909, 8.334, 1.121], [1.386, 4.829, 6.643], [1.608, 2.598, 1.89], [9.533, 0.494, 8.038], [3.373, 4.166, 2.117], [6.351, 5.812, 2.272], [0.29, 0.735, 6.87], [14.16, 8.09, 7.944], [11.605, 13.887, 2.526], [10.375, 7.817, 3.784], [12.408, 8.809, 4.645], [13.074, 10.004, 2.735], [8.471, 5.428, 5.363], [2.368, 1.331, 10.155], [6.894, 2.282, 6.698], [7.164, 1.01, 14.218], [13.52, 12.209, 5.133], [1.296, 7.251, 9.399], [6.977, 8.376, 7.865], [4.678, 1.937, 13.19], [11.005, 7.003, 7.218], [13.15, 5.167, 2.619], [6.587, 2.182, 1.56], [13.771, 14.174, 1.47], [5.285, 4.602, 13.334], [1.187, 0.772, 12.129], [5.621, 13.079, 6.859], [0.92, 4.988, 8.925], [10.022, 9.536, 9.32], [10.716, 8.757, 0.264], [11.819, 0.253, 12.927], [13.352, 13.286, 13.936], [10.881, 0.23, 10.009], [14.377, 14.433, 9.006], [3.665, 4.303, 6.622], [9.812, 13.546, 13.015], [5.429, 3.594, 9.824], [5.87, 7.033, 13.9], [2.768, 14.142, 0.813], [5.979, 14.431, 9.849], [3.582, 0.986, 5.025], [1.195, 12.703, 4.066], [9.076, 14.332, 4.449], [0.061, 11.137, 11.571], [3.982, 7.936, 5.838], [8.126, 6.646, 10.973], [5.437, 8.524, 4.114], [3.544, 12.421, 13.933], [11.01, 3.015, 0.58], [9.245, 11.624, 8.491]]}}, "structure_relaxed_by_dft": {"cubic_cell_side_angstrom": 14.569, "positions_angstrom": {"Ge": [[7.609, 1.416, 8.864], [6.353, 11.966, 4.862], [2.041, 13.917, 5.943], [4.757, 1.545, 10.976], [8.982, 3.181, 5.912], [3.52, 7.863, 13.697]], "Se": [[13.181, 9.2, 11.447], [7.942, 9.893, 12.914], [6.272, 4.902, 4.457], [1.29, 7.642, 1.827], [10.872, 4.864, 2.167], [9.497, 1.982, 3.875], [12.838, 5.012, 12.61], [10.983, 3.394, 7.23], [13.924, 3.309, 11.494], [2.021, 6.022, 13.478], [0.372, 11.703, 7.8], [9.871, 11.432, 6.338], [7.046, 13.702, 3.365], [3.303, 8.829, 11.522], [8.056, 10.289, 5.332], [6.415, 10.188, 0.044], [10.718, 4.114, 13.13], [12.4, 13.256, 9.077], [12.485, 14.459, 4.722], [3.442, 12.446, 7.284], [9.346, 9.325, 2.524], [9.016, 13.979, 0.621], [0.89, 2.645, 4.087], [2.413, 6.164, 3.282], [11.021, 10.082, 11.574], [13.219, 3.232, 3.811], [6.7, 10.367, 10.846], [9.859, 5.24, 10.017], [7.679, 3.142, 10.52], [3.809, 1.979, 7.223], [4.563, 10.823, 11.512], [5.038, 9.245, 7.581], [6.557, 6.667, 9.532], [3.5, 5.106, 11.869], [4.805, 10.72, 3.504], [0.773, 9.715, 6.517], [0.734, 2.382, 13.245], [7.787, 4.193, 1.164], [11.873, 5.296, 6.146], [2.786, 9.234, 0.949], [6.19, 12.589, 14.497], [11.667, 6.618, 9.487], [3.512, 13.554, 2.939], [1.492, 10.997, 9.801], [12.52, 8.376, 0.885], [1.33, 4.679, 6.711], [1.655, 2.806, 1.847], [9.636, 0.524, 8.055], [3.41, 4.365, 2.172], [6.393, 5.749, 2.226], [0.331, 0.799, 6.906], [14.177, 8.183, 7.788], [11.774, 14.375, 2.478], [10.343, 7.807, 3.996], [12.429, 8.91, 4.492], [12.789, 10.065, 2.459], [8.341, 5.438, 5.422], [2.526, 1.177, 10.188], [6.935, 2.216, 6.727], [7.148, 0.901, 14.201], [13.412, 12.361, 5.008], [1.323, 7.373, 9.242], [7.123, 8.235, 7.803], [4.737, 1.93, 13.279], [10.937, 7.16, 7.301], [13.104, 5.355, 2.662], [6.691, 2.087, 1.562], [13.922, 0.123, 1.454], [5.324, 4.684, 13.287], [1.389, 0.453, 12.153], [5.66, 13.074, 6.892], [0.891, 5.087, 8.975], [9.673, 9.647, 9.667], [10.148, 8.522, 0.44], [12.002, 0.007, 12.952], [13.646, 13.346, 14.166], [10.886, 0.139, 10.064], [14.398, 14.539, 9.047], [3.636, 4.252, 6.727], [10.047, 13.294, 13.243], [5.454, 3.58, 9.899], [5.758, 7.063, 13.904], [3.175, 14.404, 0.838], [6.162, 14.429, 9.969], [3.594, 0.952, 5.028], [1.126, 12.675, 4.088], [9.097, 14.327, 4.474], [14.527, 11.128, 11.525], [4.078, 7.959, 5.854], [8.285, 6.71, 11.063], [5.508, 8.528, 4.083], [3.874, 12.682, 13.921], [11.046, 3.063, 0.63], [9.23, 11.707, 8.561]]}}, "run_times": ["melt and quench on a learned NEP in LAMMPS, and an anneal on PET-MAD-S 1.6, 6 runs (100 atoms): 904 to 954 s each on 4 vCPUs (AMD EPYC).", "r²SCAN+rVV10 relaxation in VASP, 6 runs (100 atoms): 637 to 1,082 s each on 16 vCPUs (AMD EPYC, Intel Xeon).", "r²SCAN response to a field in VASP, 2 runs (100 atoms): 2,117 to 2,390 s each on 16 vCPUs (AMD EPYC).", "r²SCAN+rVV10 force constants in VASP, 2 runs (100 atoms): 416 to 442 s each on 16 vCPUs (Intel Xeon).", "r²SCAN+rVV10 elastic constants in VASP, 6 runs (100 atoms): 895 to 1,852 s each on 16 vCPUs (AMD EPYC, Intel Xeon).", "HSE06 levels in VASP, 4 runs (100 atoms): 162 to 1,899 s each on 16 vCPUs (AMD EPYC, Intel Xeon).", "r²SCAN optical spectrum in VASP, 4 runs (100 atoms): 315 to 759 s each on 16 vCPUs (AMD EPYC, Intel Xeon).", "r²SCAN response to a field in VASP, with no result, 2 runs: 88 to 89 s each on 16 vCPUs (Intel Xeon)."]}